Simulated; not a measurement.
{"formula": "PbMoO4", "space_group": "I4_1/a", "property": "relaxed structure and ground state", "method": {"name": "revPBE", "program": "dft", "in_general": "The crystal is relaxed with density functional theory in a plane-wave PAW code, using revPBE, a GGA functional, with spin. DFT starts from a learned potential's guess (PET-MAD or PET-OMat) where that lies near the starting structure, and from the starting structure too where the guess goes far. A few collinear magnetic orders are tried wherever a moment survives, and the relaxation keeps the starting symmetry unless such an order lowers it. All this is at 0 K, for perfectly ordered crystals, without zero-point energy, spin–orbit coupling, a Hubbard U or long-range dispersion forces.", "caveats": ["Spin–orbit coupling, which is left out, may narrow this gap. In our tests on 186 insulators with lead, pooled over methods from PBE and r²SCAN to hybrids and G₀W₀, it took 0.3 eV off the gap in the median, and up to 1.4."]}, "values": {"volume_Å3_per_atom": 16.16, "density_g_per_cm3": 6.29, "formation_energy_eV_per_atom": -1.73, "band_gap_eV": 2.99, "least_direct_gap_eV": 3.06, "magnetic_order": "none"}, "structure": {"origin_choice": 2, "cell": {"a": 5.561, "c": 12.538}, "sites": [["Pb", "4a", 0, 0.25, 0.125], ["Mo", "4b", 0, 0.25, 0.625], ["O", "16f", 0.1308, 0.0152, 0.7036]], "relaxed_in": "revPBE", "starting_structure": "a measured one from the Crystallography Open Database", "before_relaxation": {"space_group": "I4_1/a", "origin_choice": 2, "cell": {"a": 5.431, "c": 12.106}, "sites": [["Pb", "4a", 0, 0.25, 0.125], ["Mo", "4b", 0, 0.25, 0.625], ["O", "16f", 0.1366, 0.0148, 0.7061]]}}, "measured": ["Measured at an unlisted temperature: a = 5.431 Å and c = 12.106 Å (Leciejewicz, Zeitschrift für Kristallographie 121, 158, 1965; COD 9008105). The relaxed volume is 8.6% larger. In the measured cell, the relaxed fractional coordinates put every atom within 0.05 Å of its measured place."], "notes_on_the_results": {"notes": ["Relaxed PbMoO₄: space group I4_1/a, 12 atoms in the primitive cell, 16.16 Å³ per atom, 6.29 g/cm³", "Neighbours: Pb has 8 O at 2.71 Å [PbO₈ triangular dodecahedron]. Mo has 4 O at 1.79 Å [MoO₄ tetrahedron]. O has 1 Mo at 1.79 Å and 2 Pb at 2.71 Å. The shortest Pb–Mo distance is 3.93 Å.", "Formation energy: −1.730 eV per atom, from fcc Pb (space group Fm-3m), bcc Mo (space group Im-3m) and O₂ molecules.", "Magnetism: no moments survive from a start with parallel spins.", "Band gap (revPBE): 2.99 eV, indirect, from a point near k = (0.36, 0.37, 0) to a point near k = (0.48, 0.04, 0). The least direct gap is 3.06 eV, at a point near k = (0.46, 0.04, 0). Spin–orbit coupling, which is left out, may narrow this gap. In our tests on 186 insulators with lead, pooled over methods from PBE and r²SCAN to hybrids and G₀W₀, it took 0.3 eV off the gap in the median, and up to 1.4. Here k is in the reciprocal axes of the conventional cell."]}, "run_times": {"this_calculation": ["revPBE single point (12 atoms, 75 k-points, spin-polarised): 19 s on 4 vCPUs (Intel Xeon).", "revPBE relaxation (12 atoms, 75 k-points, 12 steps): 45 s on 4 vCPUs (Intel Xeon).", "revPBE relaxation (12 atoms, 200 k-points, 2 steps): 14 s on 16 vCPUs (Intel Xeon).", "revPBE single point with band energies, 2 runs (12 atoms, 4×4×4 k-mesh): 6 s (bands at 21 k-points) and 7 s (bands at 46 k-points) on 4 vCPUs (Intel Xeon).", "Together these used 8.9 vCPU-minutes."]}}